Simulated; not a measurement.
{"formula": "LaSbS2Br2", "space_group": "P2_1/c", "property": "point defect", "of": {"defect": "N on S's site", "site": ["S", "4e", 0.1613, 0.6699, 0.8017]}, "method": {"name": "HSE06 supercell at one k-point, with the atoms held where r²SCAN+rVV10 left them after a search in PBEsol, and corrected for its size", "program": "VASP 6.6.1, with our DFT code for the band gap and the permittivities, and pydefect 0.10.1 for the correction", "known_error": "Only two deep acceptors' levels were checked, which were 0.06 and 0.13 eV deeper than measured; it binds localised holes less deeply than our study in r²SCAN, by up to 2 eV in the widest gaps."}, "notes": ["Charges from +1 to −1 were calculated, in a supercell of 96 atoms whose images lie 12.7 Å apart. There, at one mean-value k-point, away from Γ, VASP relaxed 13 defect structures with PBEsol, and then, with r²SCAN+rVV10, the best at each charge that the defect held. A relaxation stops, often at its first step in the second functional, once it is predicted to gain under 4 meV more in the first or 8 meV in the second, and that gain is counted. One that runs out of steps may have up to 50 meV left. The size correction (after Kumagai and Oba) uses a static permittivity of 9.7 to 13.4 by axis. Of three sites it is on the one that is lowest at a charge of −1, by 0.18 and 0.18 eV in PBEsol. Its other charges were started only there, and on another site its levels may differ. Of the four sites that S has, only three were calculated.", "Only the nearest neighbours are listed, so longer bonds may be left out.", "The remaining notes are on the crystal's structure and ground state.", "The gap in r²SCAN+rVV10 is typically 20 to 30% too narrow, by our tests."], "caution": "Some of these results are doubtful; see the notes after them.", "values": {"host_band_gap_eV": 2.99, "stable_charges": [1, -1], "further_charges_may_be_stable": true, "transition_levels": [{"charges": "+1/-1", "above_valence_band_eV": 0.74, "below_conduction_band_eV": 2.25}]}, "structure": {"cell": {"a": 8.796, "b": 9.226, "c": 17.235, "beta": 104.43}, "sites": [["La", "4e", 0.1125, 0.1307, 0.2354], ["La", "4e", 0.3775, 0.6239, 0.256], ["Sb", "4e", 0.2277, 0.6584, 0.9462], ["Sb", "4e", 0.2328, 0.0464, 0.9569], ["S", "4e", 0.0287, 0.6498, 0.4492], ["S", "4e", 0.1613, 0.6699, 0.8017], ["S", "4e", 0.1644, 0.0703, 0.8121], ["S", "4e", 0.4262, 0.6481, 0.4483], ["Br", "4e", 0.0532, 0.617, 0.1261], ["Br", "4e", 0.3375, 0.5668, 0.6573], ["Br", "4e", 0.3419, 0.1801, 0.6647], ["Br", "4e", 0.4223, 0.1208, 0.3685]], "relaxed_in": "r²SCAN+rVV10", "starting_structure": "a measured one from the Crystallography Open Database"}, "ground_state": {"method": "r²SCAN+rVV10", "program": "our DFT code", "energy_above_hull_meV_per_atom": 0, "magnetic_order": "none"}, "notes_on_the_results": {"notes": ["VASP then ran HSE06 on four of the defect's structures and on the perfect cell, with the atoms held. Those are the states that were stable in r²SCAN or might become so, and the hybrid hasn't tested any other charge. The valence-band top is the perfect cell's highest level, moved by r²SCAN's step from its k-point to the true top, and the gap of 3.0 eV is HSE06's by our DFT code. These values leave out spin–orbit coupling, which narrows the ground state's gap by 0.07 eV.", "As the Fermi level rises through the gap, the defect's charge goes from +1 to −1. (+1/−1) lies 0.74 eV above the valence-band top and 2.25 eV below the conduction-band bottom. It takes more than one electron at once, but there the charge 0 lies 0.01 eV higher, so near that a negative U isn't shown.", "Counting from the valence-band top, the study from r²SCAN+rVV10's energies, in the same gap, has (+1/0) at 0.68 eV; (0/−1) at 0.69 eV. That study's energy at a charge of 0 isn't plain r²SCAN's, whose self-interaction tends to spread a carrier. The trapped hole's energy is taken from its orbital, as calculated in the same structure without that carrier.", "At a charge of −1, it has 1 Sb at 2.03 Å and 3 La at 2.46 to 2.65 Å, where S had 1 Sb at 2.41 Å and 3 La at 2.93 to 2.99 Å. At a charge of +1, it has 1 Sb at 2.05 Å and 3 La at 2.43 to 2.64 Å, where S had 1 Sb at 2.41 Å and 3 La at 2.93 to 2.99 Å, and one La atom has moved 0.8 Å towards the defect's site, and two S have formed a bond of 2.10 Å.", "With self-interaction taken out, the study in r²SCAN traps a hole 0.69 eV from the valence-band top, at a charge of 0. Methods can differ by half an eV or more on such a carrier, even on one structure.", "HSE06 often makes so wide a gap too narrow, by a few tenths of an eV or, in the widest, by over 2 eV, so levels may lie further from one edge or both than is given, and one just inside the true gap may be missed."]}, "run_times": {"this_property": ["Our DFT code, r²SCAN single point, 2 runs (48 atoms): 24 s (36 k-points) and 37 s (12 k-points) on 16 vCPUs.", "Our DFT code, r²SCAN single point with band energies, 2 runs (48 atoms, 12 k-points): 36 s (bands at 38 k-points) and 37 s (bands at 37 k-points) on 16 vCPUs (AMD EPYC).", "Our DFT code, HSE06 single point with band energies (48 atoms, 4 k-points, bands at 3 k-points): 15 min on 32 vCPUs (Intel Xeon).", "Our DFT code, r²SCAN single point with band energies (48 atoms, 16 k-points, bands at 4 k-points): 39 s on 16 vCPUs (Intel Xeon).", "Our DFT code, r²SCAN DFPT Γ-point phonons, permittivity and Born charges with their ground state (48 atoms, 12 k-points, further k-points of its own for the field's response): 15 min on 16 vCPUs (Intel Xeon).", "pydefect, finite-size charge corrections, 23 runs: 2 to 7 s each on 4 vCPUs (AMD EPYC), summing to 74 s.", "Its runs, timed or not, include those on the perfect crystal, and the semilocal search for the defect's structures."]}}